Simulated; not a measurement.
{"formula": "Ba2As", "space_group": "I4/mmm", "property": "plasma frequency and Fermi velocity", "method": {"name": "r²SCAN+rVV10", "program": "The DFT code and BoltzTraP2 26.3.1", "known_error": "In our tests on 28 metals, its plasma frequencies missed the measured ones by 13% in the median and were mostly too high, most of all in the magnets Fe and FeSn, at 1.7 and 2.6 times the measured."}, "caution": "Some of these results are doubtful; see the notes after them.", "values": {"plasma_frequency_eV": null, "rms_fermi_velocity_1e5_m_per_s": null, "resistivity_times_mean_free_path_1e-16_ohm_m2": null}, "structure": {"cell": {"a": 4.978, "c": 17.949}, "sites": [["Ba", "4c", 0, 0.5, 0], ["Ba", "4e", 0, 0, 0.1838], ["As", "4e", 0, 0, 0.3672]], "relaxed_in": "r²SCAN+rVV10", "starting_structure": "a calculated one from the Materials Project"}, "ground_state": {"method": "r²SCAN+rVV10", "program": "dft", "energy_above_hull_meV_per_atom": 65, "magnetic_order": "none"}, "notes_on_the_results": {"notes": ["BoltzTraP2 interpolated the bands from 1470 irreducible k-points. The sums over the Fermi surface are at 300 K, without spin–orbit coupling. The plasma frequency is Drude's, unscreened. All electrons are taken to have one mean free path λ, which isn't calculated. Correlations that make electrons heavier are left out. The figures below failed a check, so they are only a guide, and aren't given as values.", "The plasma frequency is 2.79 eV in the ab plane and 0.48 along c, with a root mean square of 2.29. The root-mean-square velocity is 3.71 × 10⁵ m/s.", "The resistivity times λ is 25.5 × 10⁻¹⁶ Ω m² in the ab plane and 681 along c, with a harmonic mean of 37.6.", "These figures aren't settled: between the two densest k-meshes that were used, the lowest, the middle and the highest plasma frequency differ by 0.00, 0.19 and 0.19 eV, and their root mean square by 7%."]}, "run_times": {"this_property": ["r²SCAN+rVV10 single point with band energies (6 atoms, 243 k-points, bands at 46 k-points): 11 s on 4 vCPUs (AMD EPYC).", "r²SCAN+rVV10 single point with band energies, 8 runs (6 atoms, 243 k-points): from 9 s (bands at 108 k-points) to 56 s (bands at 1,470 k-points) on 16 vCPUs, summing to 2.7 min.", "BoltzTraP2, band interpolation and Boltzmann transport, 5 runs (6 atoms, 3 bands): from 2 s (46 irreducible k-points) to 14 s (1,470 irreducible k-points) on 4 vCPUs (Intel Xeon), summing to 25 s.", "Together these used 46 vCPU-minutes."]}}